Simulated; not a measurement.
{"material": "amorphous SiO₂/largely crystalline HfO₂ with an oxide layer of 75% P and 25% La", "family": "dipole layers between amorphous silica and largely crystalline hafnia", "design": {"dopant": "La", "codopant": "P", "share": 75}, "added_cations_1e14_per_cm2": {"La": 1.81, "P": 5.44}, "method": "Learned potentials made this structure. NEP89 quenched the two films, and PET-MAD relaxed them, and then, with every mass set to 25 u, melted the middle of the stack at 5000 K, held it at 3200 K for 4.5 ps, cooled it to 1400 K in 9 ps and then to 100 K, and relaxed it. r²SCAN at 500 eV (PAW, Γ point, dipole correction) then relaxed it for up to 12 steps, towards 0.12 eV/Å. Atoms tagged 0 stayed where the potentials put them, and those tagged 2 moved as one body. The undoped stacks' and crystalline oxides' values were calculated beforehand in the DFT code, with the same PAW files. A threshold shift is the vacuum step of a blank, which is the same stack with a layer of HfO₂, less this stack's. In trials with P alone, no chain of bonds joined the silica to the hafnia in 3 of 16 cells. The shift of such a cell is that of two separate faces with the oxide between them, and not of a bonded gate stack.", "check_against_measurements": "This method missed its check: for six elements, differences between mean shifts were 0.32 V off, where 0.25 was allowed and predicting no change gives 0.44. That supports a large change's direction, and not its size. The other quantities are unchecked. No measured shift was compared for P.", "limits": "There is no silicon channel, gate metal or fixed charge, and the layer was put at the interface by hand. The potentials have no explicit long-range electrostatics. PET-MAD's energies favour large dipoles more than r²SCAN's do, so it probably exaggerates differences between layers. The slab's free faces can set its gap. The melt's height is fixed by an assumed volume for each oxide, which the added thickness mostly repeats.", "note": "This is one small glass. Its step scatters from glass to glass by 0.6 to 1.2 V, depending on the layer, so only the mean of many is a prediction. A state's shares are as the DFT code divides it among the atoms, and another division would give other shares.", "zero_of_the_shifts": "The blank only adds HfO₂ to HfO₂, which should shift nothing, yet its vacuum step lies 0.26 ± 0.05 V from that of the stack with no layer, for an unknown cause. So the zero of these shifts is unsure by about that much, and those from the blank were mostly more negative than the measured ones.", "threshold_shift_of_all_cells_V": {"mean": -0.51, "standard_error": 0.103, "cells": 127, "mean_from_the_stack_with_no_layer": -0.246}, "r2SCAN": {"vacuum_step_hafnia_less_silica_eV": 0.061, "slab_gap_eV": 4.095, "highest_filled_state_shares": {"O": 0.96, "Si": 0.0, "Hf": 0.04, "La": 0.0, "P": 0.0}, "lowest_empty_state_shares": {"O": 0.5, "Si": 0.05, "Hf": 0.32, "La": 0.12, "P": 0.01}, "threshold_shift_V": -2.06, "largest_force_left_eV_per_angstrom": 0.114, "dopants": {"La": {"effective_coordination_number": 4.48, "oxygen_bond_angstrom": 2.364, "share_of_its_oxygens_on_Si": 0.1, "share_of_its_oxygens_on_Hf": 0.5}, "P": {"effective_coordination_number": 3.92, "oxygen_bond_angstrom": 1.534, "share_of_its_oxygens_on_Si": 0.17, "share_of_its_oxygens_on_Hf": 0.57}}, "Si_O_Si_bridges": 45, "oxygens_on_one_Si": 6, "O_O_bonds": 0}, "HSE06_on_that_structure": {"vacuum_step_hafnia_less_silica_eV": 0.029, "slab_gap_eV": 5.162}, "structure_from_the_learned_potentials": {"cell_angstrom": [10.5, 10.5, 30.0], "elements": "O O O O Si O O Si O O O Si O O Si O O Si O O O O O O O O O O Si O Si O Si O O Si O Si O O O O Si O Si O O Si O O Si Si Si O O Si O O O O O Si Si O Si Si O Si Si Si O O O O O O O O O O O Hf Hf O Hf Hf O O O O O O O O O O O O O Hf O Hf O Hf O O O Hf O O O O Hf O O O O O Hf O Hf O Hf Hf Hf Hf Hf Hf Hf Hf O O O Hf Hf O O Hf O O O Hf O Hf La O O P O O O O O O O O O P O O O P O O La O P P P O", "tags": "10111101010011110011001101001001100010001001010101010111000000010100100111211111222121211122212122222212121112221111221211211111212212222222111211111111111111111111111111", "positions_angstrom": [[1.408, 2.1, 9.674], [8.316, 8.392, 5.375], [5.479, 3.098, 12.47], [1.615, 0.785, 11.917], [1.713, 2.269, 11.253], [6.238, 4.406, 14.386], [6.318, 6.711, 5.196], [4.603, 1.987, 11.615], [1.421, 1.264, 5.45], [5.804, 9.651, 10.433], [6.534, 1.057, 5.875], [5.37, 5.598, 5.888], [3.391, 9.848, 9.835], [4.473, 5.458, 9.706], [6.133, 10.119, 11.966], [0.772, 3.448, 11.824], [9.181, 1.003, 5.516], [1.27, 0.757, 8.747], [7.467, 0.507, 11.716], [9.086, 2.294, 12.439], [0.269, 9.429, 5.651], [5.67, 9.144, 5.683], [8.764, 7.351, 12.094], [3.006, 7.418, 8.962], [2.613, 5.385, 7.491], [6.646, 6.652, 10.67], [7.86, 4.992, 8.052], [8.038, 2.604, 7.233], [5.1, 6.312, 10.96], [3.978, 0.631, 5.651], [2.709, 4.539, 6.107], [9.182, 6.312, 9.804], [3.024, 8.329, 10.33], [3.137, 3.019, 6.404], [5.168, 0.045, 7.948], [8.206, 8.943, 8.275], [0.67, 10.125, 9.727], [0.126, 0.5, 6.034], [1.202, 4.577, 5.515], [2.591, 0.856, 7.82], [3.197, 2.747, 11.618], [9.595, 8.329, 7.697], [6.825, 8.054, 5.958], [7.464, 2.909, 17.49], [2.78, 1.459, 6.319], [4.912, 1.6, 10.06], [8.992, 4.563, 5.713], [8.153, 7.248, 10.598], [10.44, 6.802, 5.722], [3.73, 4.253, 14.086], [10.389, 5.257, 6.195], [0.837, 9.97, 11.34], [3.793, 6.082, 8.332], [9.927, 10.103, 12.152], [9.307, 3.808, 10.104], [8.765, 0.662, 12.661], [3.939, 5.173, 5.219], [8.042, 10.459, 7.71], [7.034, 8.044, 7.586], [0.086, 0.824, 7.646], [4.993, 6.322, 7.289], [9.786, 8.22, 6.081], [7.77, 4.099, 6.703], [8.199, 8.699, 9.873], [9.235, 4.966, 8.922], [4.827, 0.053, 9.505], [6.305, 4.276, 6.044], [5.329, 0.082, 6.325], [9.675, 3.634, 11.696], [7.97, 1.132, 6.598], [10.423, 5.112, 7.83], [1.735, 8.588, 11.342], [3.966, 3.145, 16.291], [3.85, 2.269, 19.122], [5.813, 7.058, 24.75], [0.243, 5.334, 19.141], [5.279, 8.23, 15.815], [10.089, 3.725, 21.258], [5.112, 5.842, 18.696], [9.747, 3.37, 15.843], [8.575, 1.807, 22.987], [1.855, 8.804, 24.376], [4.442, 0.055, 23.276], [7.89, 2.179, 19.974], [9.689, 3.557, 23.276], [5.773, 5.31, 20.474], [5.853, 5.302, 22.794], [9.522, 8.428, 18.894], [9.87, 6.941, 21.093], [7.632, 5.036, 19.971], [8.254, 7.053, 24.802], [3.003, 0.055, 24.8], [3.326, 5.305, 22.988], [1.858, 3.317, 18.085], [0.562, 7.057, 24.748], [4.579, 0.025, 21.113], [5.813, 3.554, 24.751], [0.605, 8.803, 22.791], [3.003, 3.554, 24.804], [1.854, 5.304, 24.376], [8.254, 0.054, 24.8], [7.107, 8.804, 24.377], [5.858, 1.013, 18.528], [1.855, 1.802, 24.376], [4.791, 7.01, 21.185], [0.603, 5.305, 22.79], [2.791, 8.015, 17.742], [0.404, 8.713, 20.516], [1.866, 7.34, 20.654], [3.326, 1.806, 22.987], [8.577, 8.804, 22.987], [8.574, 5.306, 22.986], [8.884, 6.369, 19.336], [5.192, 3.467, 21.032], [7.83, 8.97, 16.574], [3.057, 10.498, 17.288], [8.254, 3.556, 24.803], [5.853, 1.797, 22.794], [5.621, 8.776, 20.651], [0.603, 1.796, 22.792], [4.623, 7.296, 17.442], [7.047, 10.239, 20.413], [7.106, 1.803, 24.378], [10.191, 1.935, 20.598], [4.506, 1.364, 17.207], [1.178, 5.536, 20.838], [0.215, 4.273, 17.245], [6.514, 9.53, 15.14], [4.44, 3.556, 23.28], [5.767, 1.546, 20.467], [3.003, 7.054, 24.801], [5.854, 8.802, 22.793], [5.52, 8.78, 18.571], [9.692, 0.056, 23.275], [7.106, 5.304, 24.378], [3.326, 8.805, 22.986], [0.563, 3.557, 24.746], [4.441, 7.057, 23.277], [5.813, 0.056, 24.749], [0.562, 0.055, 24.748], [9.977, 10.489, 21.13], [7.671, 9.39, 18.644], [7.308, 7.675, 19.879], [9.691, 7.055, 23.274], [9.772, 7.756, 15.96], [1.594, 1.875, 20.084], [9.151, 4.91, 12.601], [2.494, 2.924, 19.409], [1.501, 9.676, 19.075], [9.386, 5.933, 17.257], [1.85, 4.56, 15.828], [2.609, 4.151, 20.332], [6.351, 9.088, 13.157], [8.32, 0.477, 14.204], [0.057, 6.766, 13.768], [4.876, 0.611, 12.416], [0.964, 9.26, 16.622], [8.315, 2.151, 18.475], [8.189, 6.516, 14.376], [4.162, 7.601, 11.237], [9.768, 2.771, 18.593], [9.194, 6.379, 13.266], [5.756, 0.782, 15.724], [8.583, 0.685, 18.089], [7.824, 2.718, 15.161], [5.026, 5.502, 12.388], [3.363, 4.435, 15.714], [5.145, 4.336, 13.389], [2.046, 9.376, 17.672], [4.05, 5.695, 16.143]]}, "structure_after_r2SCAN": {"cell_angstrom": [10.5, 10.5, 30.0], "elements": "O O O O Si O O Si O O O Si O O Si O O Si O O O O O O O O O O Si O Si O Si O O Si O Si O O O O Si O Si O O Si O O Si Si Si O O Si O O O O O Si Si O Si Si O Si Si Si O O O O O O O O O O O Hf Hf O Hf Hf O O O O O O O O O O O O O Hf O Hf O Hf O O O Hf O O O O Hf O O O O O Hf O Hf O Hf Hf Hf Hf Hf Hf Hf Hf O O O Hf Hf O O Hf O O O Hf O Hf La O O P O O O O O O O O O P O O O P O O La O P P P O", "tags": "10111101010011110011001101001001100010001001010101010111000000010100100111211111222121211122212122222212121112221111221211211111212212222222111211111111111111111111111111", "positions_angstrom": [[1.422, 2.072, 9.694], [8.316, 8.392, 5.375], [5.734, 3.141, 12.056], [1.66, 0.741, 11.893], [1.791, 2.239, 11.266], [6.731, 4.219, 14.043], [6.318, 6.711, 5.196], [4.715, 1.982, 11.513], [1.421, 1.264, 5.45], [5.888, 9.661, 10.365], [6.534, 1.057, 5.875], [5.37, 5.598, 5.888], [3.446, 9.815, 9.857], [4.501, 5.441, 9.686], [6.266, 10.13, 11.883], [0.879, 3.463, 11.789], [9.181, 1.003, 5.516], [1.27, 0.757, 8.747], [7.572, 0.552, 11.603], [9.243, 2.238, 12.349], [0.269, 9.429, 5.651], [5.67, 9.144, 5.683], [8.832, 7.328, 12.052], [3.028, 7.412, 8.954], [2.613, 5.385, 7.491], [6.711, 6.68, 10.524], [7.86, 4.992, 8.052], [8.038, 2.604, 7.233], [5.197, 6.304, 10.902], [3.978, 0.631, 5.651], [2.709, 4.539, 6.107], [9.234, 6.321, 9.774], [3.093, 8.293, 10.336], [3.137, 3.019, 6.404], [5.168, 0.045, 7.948], [8.206, 8.943, 8.275], [0.781, 10.049, 9.665], [0.126, 0.5, 6.034], [1.202, 4.577, 5.515], [2.591, 0.856, 7.82], [3.285, 2.684, 11.63], [9.595, 8.329, 7.697], [6.825, 8.054, 5.958], [8.077, 2.63, 17.394], [2.78, 1.459, 6.319], [4.917, 1.593, 9.956], [8.992, 4.563, 5.713], [8.215, 7.264, 10.565], [10.44, 6.802, 5.722], [4.203, 3.993, 13.91], [10.389, 5.257, 6.195], [0.936, 9.912, 11.278], [3.793, 6.082, 8.332], [9.983, 10.007, 11.961], [9.366, 3.789, 10.063], [8.906, 0.607, 12.501], [3.939, 5.173, 5.219], [8.042, 10.459, 7.71], [7.034, 8.044, 7.586], [0.086, 0.824, 7.646], [4.993, 6.322, 7.289], [9.786, 8.22, 6.081], [7.77, 4.099, 6.703], [8.261, 8.724, 9.867], [9.235, 4.966, 8.922], [4.853, 0.033, 9.492], [6.305, 4.276, 6.044], [5.329, 0.082, 6.325], [9.779, 3.614, 11.643], [7.97, 1.132, 6.598], [10.423, 5.112, 7.83], [1.811, 8.533, 11.337], [4.585, 2.824, 16.053], [4.508, 1.905, 18.871], [6.605, 6.666, 24.484], [0.938, 4.972, 18.849], [5.911, 7.87, 15.607], [10.859, 3.347, 20.984], [5.892, 5.444, 18.41], [10.258, 3.043, 15.615], [9.368, 1.414, 22.722], [2.648, 8.411, 24.11], [5.234, -0.337, 23.011], [8.604, 1.803, 19.79], [10.481, 3.165, 23.011], [6.503, 4.919, 20.21], [6.646, 4.909, 22.528], [10.224, 8.051, 18.57], [10.604, 6.562, 20.815], [8.371, 4.641, 19.747], [9.047, 6.661, 24.536], [3.795, -0.338, 24.535], [4.118, 4.913, 22.723], [2.494, 2.907, 17.813], [1.354, 6.664, 24.482], [5.316, -0.363, 20.86], [6.605, 3.162, 24.486], [1.397, 8.411, 22.525], [3.795, 3.162, 24.538], [2.647, 4.912, 24.11], [9.046, -0.338, 24.534], [7.9, 8.411, 24.112], [6.531, 0.64, 18.286], [2.648, 1.41, 24.11], [5.531, 6.616, 20.919], [1.396, 4.913, 22.524], [3.47, 7.659, 17.486], [1.136, 8.325, 20.247], [2.588, 6.95, 20.345], [4.118, 1.414, 22.722], [9.37, 8.412, 22.721], [9.367, 4.913, 22.72], [9.568, 6.0, 19.082], [5.914, 3.084, 20.76], [8.476, 8.726, 16.336], [3.744, 10.131, 17.032], [9.046, 3.164, 24.538], [6.646, 1.404, 22.528], [6.352, 8.385, 20.415], [1.395, 1.403, 22.526], [5.31, 6.934, 17.236], [7.769, 9.875, 20.165], [7.898, 1.41, 24.112], [10.882, 1.542, 20.369], [5.123, 1.035, 17.025], [1.878, 5.152, 20.553], [0.814, 3.883, 17.014], [7.081, 9.226, 14.938], [5.232, 3.164, 23.014], [6.493, 1.156, 20.234], [3.795, 6.662, 24.536], [6.646, 8.41, 22.528], [6.233, 8.406, 18.338], [10.484, -0.337, 23.009], [7.898, 4.912, 24.112], [4.118, 8.412, 22.721], [1.355, 3.164, 24.48], [5.233, 6.664, 23.011], [6.605, -0.337, 24.484], [1.354, -0.337, 24.482], [10.717, 10.084, 20.867], [8.359, 9.047, 18.4], [8.033, 7.313, 19.634], [10.484, 6.663, 23.009], [10.391, 7.48, 15.861], [2.269, 1.471, 19.814], [9.222, 4.882, 12.519], [3.139, 2.536, 19.135], [2.183, 9.321, 18.804], [9.984, 5.551, 17.017], [2.414, 4.219, 15.635], [3.285, 3.761, 20.05], [6.563, 9.016, 12.961], [8.609, 0.324, 14.046], [0.309, 6.647, 13.496], [5.032, 0.64, 12.354], [1.664, 8.931, 16.344], [8.979, 1.812, 18.282], [8.486, 6.554, 14.355], [4.244, 7.568, 11.217], [10.433, 2.416, 18.361], [9.376, 6.351, 13.165], [6.328, 0.456, 15.532], [9.228, 0.371, 17.833], [8.252, 2.522, 15.071], [5.302, 5.518, 12.334], [3.928, 4.108, 15.541], [5.552, 4.24, 13.156], [2.733, 9.016, 17.408], [4.607, 5.368, 15.969]]}, "run_times": ["melt and quench of 2 cells with the learned potential PET-MAD, 64 runs (170 atoms): 2,454 to 5,757 s each on 4 vCPUs (AMD EPYC, Intel Xeon).", "r²SCAN relaxation, 128 runs (170 atoms): 108 to 1,222 s each on 16 vCPUs (AMD EPYC, Intel Xeon).", "HSE06 single point, 4 runs (170 atoms): 408 to 921 s each on 16 vCPUs (AMD EPYC, Intel Xeon)."]}